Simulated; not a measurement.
{"formula": "Na6FeCl8", "space_group": "Fm-3m", "property": "band gap", "method": {"name": "HSE06, without phonons or spin–orbit coupling", "program": "dft", "known_error": "In our tests on 44 magnetic insulators of 3d metals, HSE06 missed the measured gap, mostly an edge of absorption, by 0.7 eV on average, and was usually too wide."}, "notes": ["Whether the gap is direct is judged in the zone of the magnetic cell, which is twice as large as the crystal's primitive cell and folds its bands.", "Excitations within a partly filled d shell can absorb light far below this gap.", "The remaining notes are on the crystal's structure and ground state.", "r²SCAN+U can choose the wrong magnetic order, or give one to a crystal that really has none."], "caution": "The crystal's structure or ground state is in some doubt; see the notes after the results.", "structure": {"cell": {"a": 11.142}, "sites": [["Na", "24d", 0, 0.25, 0.25], ["Fe", "4a", 0, 0, 0], ["Cl", "8c", 0.25, 0.25, 0.25], ["Cl", "24e", 0.2266, 0, 0]], "relaxed_in": "r²SCAN+U (U = 2.5 eV on Fe)", "starting_structure": "a calculated one from the Materials Project"}, "values": {"band_gap_eV": 3.96, "gap_type": "direct", "least_direct_gap_eV": 3.96, "sizes_of_the_largest_moments_within_atomic_spheres_μB": {"Fe": 3.65}}, "ground_state": {"method": "r²SCAN+U", "program": "dft", "energy_above_hull_meV_per_atom": 0, "band_gap_eV": 3.3, "magnetic_order": "antiferromagnetic", "kind_of_order_is_decided_in_this_method": false}, "notes_on_the_results": {"notes": ["The remaining notes are on the crystal's structure and ground state.", "The magnetic order is undecided, since the lowest states are too close to rank with confidence. The spins lie 7.9 Å or more apart and hardly couple, so they would be paramagnetic at all but the lowest temperatures.", "The gap depends on the order: in r²SCAN+U and on the same k-points, another state, with a net moment of 4.0 μB per formula unit, has a gap that is 0.07 eV narrower."]}, "run_times": {"this_property": ["HSE06 single point with band energies (30 atoms, 8 k-points, bands at 3 k-points, spin-polarised): 2.9 min on 16 vCPUs (Intel Xeon)."]}}